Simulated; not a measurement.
{"subject": "Segregation of Au to the coincidence interface of Cu(111) with Al-terminated α-Al2O3(0001)", "series": ["Guests at the coincidence interface of Cu(111) with Al-terminated α-Al2O3(0001), in which the guest changes", "Au at the interfaces of Cu (fcc), in which the other material or the faces that meet changes"], "method": "Plane-wave PAW r²SCAN in our DFT code, at a cutoff of 540 eV, with no spin–orbit coupling, zero-point energy or entropy. The periodic cell has 175 sites and one guest for every 0.72 nm² of the interface, 9.1 Å from its images. Its size is fixed, and its second interface, whose atoms are held, is 15.0 Å away across the Cu. The learned potential PET-MAD proposed forms at the interface from 23 starts. r²SCAN relaxed 7 of those forms, mostly the likeliest to be lowest. The perfect crystal, in a cell of 108 sites, was searched likewise. The starts had the guest both on sites and in holes, and an atom that it replaces goes to the perfect crystal. A guest beside a vacancy wasn't tried, and a large one may lie lower there. Nor was it tried on the sites of the Al2O3 or inside that, where it may lie lower. Relaxations ran to 0.015 eV/Å, looser than the program's default, on 6 k-points with a Gaussian smearing of 0.25 eV. Each energy is a single point on 33 k-points, at a smearing of 0.15 eV, with a search for lower electronic states, extrapolated to no smearing. In those the program solves a few k-points and interpolates to the rest, which isn't its default, and the search's trials take a coarser mesh. The other cells' meshes are about as dense. The other methods are such single points on r²SCAN's lowest structures, scaled to their own volume of Cu: PBEsol (510 eV, lengths × 0.9964) and RPBE (510 eV, lengths × 1.0269). Neighbours are an element's atoms up to 1.25 times as far as its nearest. A segregation energy is a form's energy less that of the guest's lowest form in the perfect crystal, so a negative one means that the interface binds it. Whether the guest would dissolve or precipitate isn't tested.", "known_errors": "In our tests on 6 cases at interfaces, twice the area moved the lowest segregation energy by 0.04 eV on average (8% of the mean size, and at most 0.11 eV), and the change in the work of separation by 0.07 eV on average (8% of the mean size, and at most 0.18 eV). Harder searches on other potentials found a form over 0.05 eV lower, in the bulk or at the interface, in none of 20 random cases, and on the faces in 4 of 20. None of those tests had a compound wire or SiO2. ", "lab_check": "Too few measurements could be compared to pass or fail our segregation energies at interfaces. Against the only one, a loosely measured enthalpy at Al's interface with Al₂O₃, r²SCAN bound the guest too weakly, by 57% of the measured size.", "clean_interface": {"method": "r²SCAN", "surface_cells_of_wire_and_partner": [13, 4], "angle_between_their_shortest_lattice_vectors_deg": 13.9, "wire_strain_percent": 0, "partner_principal_strains_percent": [-4.2, -4.2], "wire_thickness_A": 15.0, "partner_thickness_A": 10.1, "wire_atoms_in_a_full_layer": 13, "wire_atoms_added_at_the_interface": 4, "wires_outer_layers": [{"atoms": 4, "spacing_from_the_partners_first_layer_A": 0.79}, {"atoms": 13, "spacing_from_the_partners_first_layer_A": 2.64}], "pairs_across_the_interface": {"Cu-Al": {"shortest_A": 2.63, "within_3.04_A": {"pairs_per_nm2": 30.6, "mean_A": 2.77}}, "Cu-O": {"shortest_A": 2.0, "within_2.38_A": {"pairs_per_nm2": 16.7, "mean_A": 2.08}}}, "work_of_separation_J_m2": 1.68, "parted_face": "The faces keep the interface's own arrangement or number of atoms, so they aren't both perfect.", "work_of_adhesion_against_a_perfect_face_J_m2": 1.05, "work_of_parting_one_layer_within_the_wire_J_m2": 2.94, "found_by": "learned potentials' searches over translations and the number of the wire's atoms, with the lowest forms relaxed in r²SCAN. The orientation and termination were chosen, and the interface was kept sharp.", "works_between_the_materials": "They're of this form in a slab with the oxide's far face bare, since a second interface raises them."}, "in_the_perfect_crystal": [{"form": "in place of Cu", "r²SCAN": {"site_without_the_guest": {"neighbours": "12 Cu at a mean 2.53 Å", "Voronoi_volume_A3": 11.4}, "guest_to_neighbours_A": {"Cu": [2.6, 2.6, 2.6, 2.6, 2.6, 2.6, 2.6, 2.6, 2.6, 2.6, 2.6, 2.6]}, "guest_Voronoi_volume_A3": 12.4, "largest_move_of_the_host_A": 0.07, "guest_Bader_charge_e": -0.59}}], "at_the_interface": [{"form": "in place of Cu, 1.5 Å from the plane", "such_places_per_nm2": 4.17, "r²SCAN": {"site_without_the_guest": {"neighbours": "10 Cu at a mean 2.55 Å and 1 Al at a mean 2.68 Å", "Voronoi_volume_A3": 12.6}, "guest_to_neighbours_A": {"Al": [2.55], "Cu": [2.58, 2.58, 2.61, 2.61, 2.62, 2.64, 2.66, 2.75, 2.78, 2.78], "O": [3.38, 3.5, 3.79, 3.98]}, "guest_Voronoi_volume_A3": 13.9, "largest_move_of_the_host_A": 0.22, "guest_Bader_charge_e": -0.89, "segregation_energy_eV": -0.64}}, {"form": "in place of Cu, 1.4 Å from the plane", "such_places_per_nm2": 4.17, "r²SCAN": {"site_without_the_guest": {"neighbours": "10 Cu at a mean 2.56 Å, 1 Al at a mean 2.92 Å and 3 O at a mean 3.74 Å", "Voronoi_volume_A3": 13.3}, "guest_to_neighbours_A": {"Cu": [2.55, 2.57, 2.62, 2.64, 2.64, 2.65, 2.69, 2.77, 2.79, 2.82, 2.94], "Al": [2.69], "O": [3.19, 3.69, 3.75]}, "guest_Voronoi_volume_A3": 14.3, "largest_move_of_the_host_A": 0.26, "guest_Bader_charge_e": -0.81, "segregation_energy_eV": -0.51}}, {"form": "in place of Cu, 1.5 Å from the plane (the roomiest site)", "such_places_per_nm2": 1.39, "r²SCAN": {"site_without_the_guest": {"neighbours": "9 Cu at a mean 2.55 Å", "Voronoi_volume_A3": 14.7}, "guest_to_neighbours_A": {"Cu": [2.6, 2.6, 2.61, 2.62, 2.62, 2.62, 2.82, 2.82, 2.82, 3.07, 3.08, 3.1], "O": [3.41, 3.42, 3.42, 4.24, 4.25], "Al": [3.51, 3.52, 3.53, 3.99]}, "guest_Voronoi_volume_A3": 15.6, "largest_move_of_the_host_A": 0.08, "guest_Bader_charge_e": -0.43, "segregation_energy_eV": -0.44}}, {"form": "in place of Cu, 1.6 Å from the plane", "such_places_per_nm2": 4.17, "r²SCAN": {"site_without_the_guest": {"neighbours": "10 Cu at a mean 2.51 Å and 2 Al at a mean 3.52 Å", "Voronoi_volume_A3": 12.9}, "guest_to_neighbours_A": {"Cu": [2.5, 2.53, 2.57, 2.6, 2.61, 2.62, 2.65, 2.68, 2.69, 2.74], "Al": [3.05, 3.74], "O": [3.44, 3.52, 3.7, 4.19]}, "guest_Voronoi_volume_A3": 14.4, "largest_move_of_the_host_A": 0.25, "guest_Bader_charge_e": -0.62, "segregation_energy_eV": -0.31}}, {"form": "in place of Cu, 3.6 Å from the plane", "such_places_per_nm2": 4.17, "r²SCAN": {"site_without_the_guest": {"neighbours": "12 Cu at a mean 2.54 Å", "Voronoi_volume_A3": 11.6}, "guest_to_neighbours_A": {"Cu": [2.56, 2.58, 2.59, 2.59, 2.59, 2.6, 2.6, 2.62, 2.63, 2.64, 2.66, 2.67]}, "guest_Voronoi_volume_A3": 12.6, "largest_move_of_the_host_A": 0.16, "guest_Bader_charge_e": -0.58, "segregation_energy_eV": -0.11}}, {"form": "in place of Cu, 1.7 Å from the plane", "such_places_per_nm2": 4.17, "r²SCAN": {"site_without_the_guest": {"neighbours": "10 Cu at a mean 2.48 Å", "Voronoi_volume_A3": 11.8}, "guest_to_neighbours_A": {"Cu": [2.38, 2.51, 2.52, 2.54, 2.58, 2.58, 2.6, 2.64, 2.65, 2.71], "Al": [3.19]}, "guest_Voronoi_volume_A3": 13.3, "largest_move_of_the_host_A": 0.18, "guest_Bader_charge_e": -0.66, "segregation_energy_eV": -0.08}}, {"form": "in place of Cu, 0.3 Å from the plane, towards the Al2O3 (the tightest site)", "such_places_per_nm2": 1.39, "r²SCAN": {"site_without_the_guest": {"neighbours": "3 O at a mean 2.07 Å, 3 Cu at a mean 2.39 Å and 4 Al at a mean 2.75 Å", "Voronoi_volume_A3": 11.4}, "guest_to_neighbours_A": {"O": [2.32, 2.32, 2.32], "Cu": [2.42, 2.43, 2.43], "Al": [2.83, 2.84, 2.84, 3.03]}, "guest_Voronoi_volume_A3": 13.8, "largest_move_of_the_host_A": 0.24, "guest_Bader_charge_e": -0.19, "segregation_energy_eV": 1.03}}], "lowest_form": {"segregation_energy_eV": {"r²SCAN": -0.64, "PBEsol": -0.55, "RPBE": -0.58}, "agreement": "The methods agree on the sign. In r²SCAN, PBEsol and RPBE the interface binds the guest. They span 0.09 eV, or 14% of the largest.", "second_code": "On the same structures and the relaxations' k-points, VASP's r²SCAN differs from our DFT code's by -0.010 eV, or 1.6% of the value."}, "cohesion": {"method": "The cell is parted between its two materials by 13 Å of vacuum, with a dipole correction, and relaxed. The change in the work of separation is the guest's energy on the faces less that in its lowest form at the interface (Rice and Wang's measure), so a positive one strengthens it and a negative one embrittles it. This is ideal brittle parting, with no plasticity, and it matters only as far as the guest gathers there. r²SCAN relaxed 7 of the potential's forms on the faces. The two materials stay joined at the cell's second interface.", "lab_check": "This sort missed its lab check, of the sign of a guest's effect on adhesion. With the guest in the lowest form that counted on either face, r²SCAN (in some cases r²SCAN+rVV10) had the right sign in 12 of 13 cases where it lowers a measured adhesion, and in 6 of 11 where it raises one (3 of 11 before we found values on oxides' faces unsound, and stopped counting them). With the guest kept on the wire's face those were 9 of 13 and 9 of 11. Most of the measurements are loose, and a bare face can be far more reactive than a real one.", "doubts": ["Some of these results are doubtful; see the notes after them."], "with_the_guest_on_the_face_of_the_wire": {"form": "in place of Cu, 0.2 Å beyond the outermost plane of the face of Cu, which is only of adatoms", "r²SCAN": {"site_without_the_guest": {"neighbours": "6 Cu at a mean 2.44 Å"}, "guest_to_neighbours_A": {"Cu": [2.55, 2.55, 2.55, 2.62, 2.62, 2.62]}, "largest_move_of_the_host_A": 0.13, "guest_Bader_charge_e": -0.49, "change_in_work_function_eV": 0.15, "segregation_energy_eV": -0.77}, "change_in_work_of_separation_eV_per_guest": {"r²SCAN": -0.13, "PBEsol": -0.11, "RPBE": -0.06}, "at_this_coverage": {"r²SCAN": {"J_m2": -0.03, "percent_of_the_clean_work": -1.7}}, "agreement": "The methods agree on the sign. In r²SCAN, PBEsol and RPBE it lowers the work of this parting, which may not be the easiest. They span 0.07 eV, or 54% of the largest."}, "with_the_guest_on_the_face_of_the_other_material": "No value is given. In this cell a guest there can trade electrons with the wire, through the second interface, which it couldn't once they were parted. ", "notes_on_the_results": {"doubts": ["So its faces are metastable, and the value of a guest that disturbs them is unsure by up to about 0.6 eV."]}}, "structure": {"about": "The lowest form at the interface, relaxed in r²SCAN, in Å, from the guest outwards. The interface is normal to z.", "cell": [[8.849, 2.19, 0.0], [-6.321, 6.569, 0.0], [0.0, 0.0, 25.072]], "atoms": "Au 0.00 0.00 0.00; Al 0.53 0.27 2.48; Cu 1.29 2.22 -0.28; Cu 2.54 0.04 -0.46; Cu 1.33 -2.23 -0.18; Cu -2.60 -0.02 -0.15; Cu -1.31 2.24 -0.30; Cu -1.51 -1.41 1.64; Cu -1.22 -2.32 -0.43; Cu -1.31 0.71 -2.31; Cu 0.02 -1.47 -2.35; Cu 1.24 0.73 -2.38; Cu -0.08 2.85 1.63; O 0.02 -1.23 3.15; O -0.54 1.47 3.13; Cu 3.24 -0.58 1.62; Cu -0.02 2.91 -2.35; Cu -2.55 -1.48 -2.31; Cu 2.52 -1.51 -2.35; O 2.10 0.61 3.09; O -2.38 -0.47 3.16; Cu -3.74 2.23 -0.39; Cu 3.82 -2.18 -0.16; O 2.63 -1.84 3.13; Cu 2.54 2.88 -2.31; Cu -3.79 0.71 -2.32; Cu 1.23 -3.65 -2.33; Cu -2.53 2.93 -2.37; Cu 3.82 0.73 -2.35; Cu -1.27 -3.71 -2.37; O -1.81 -2.90 3.08; Cu -0.04 1.43 -4.39; Cu -1.29 -0.76 -4.37; O 1.30 3.16 3.12; Cu 1.24 -0.75 -4.40; Al -2.01 1.03 4.07; Al -3.91 -0.81 2.42; Al -0.75 -4.08 2.41; Al 1.16 -2.27 4.07; O -3.14 2.04 3.08; Al -1.37 -1.53 4.41; O 0.80 -3.76 3.13; Cu -5.03 -0.01 -0.18; Cu 5.07 0.02 -0.09; Al 2.41 2.10 4.07; Cu -4.68 1.66 1.62; Al -0.11 2.84 4.41; Cu 2.51 1.43 -4.41; Cu -2.56 1.44 -4.40; Cu -0.03 -2.95 -4.40; Al 3.69 -3.02 2.41; Al 3.06 -0.45 4.40; O -1.02 0.00 5.33; O 4.47 -0.12 3.15; O 1.55 -0.91 5.32; O 1.05 1.77 5.31; Cu 5.05 -1.45 -2.27; Cu 3.77 -0.76 -4.37; Cu 1.25 3.61 -4.40; Cu -1.29 3.64 -4.39; Cu -3.81 -0.75 -4.39; Cu 2.50 -2.95 -4.40; Cu -2.56 -2.94 -4.38; O -4.97 0.36 3.14; O -0.22 -2.61 5.33; O -1.61 2.39 5.32; Al 0.53 0.29 6.24; O -3.38 0.69 5.32; O -2.87 -2.00 5.32; O 3.40 1.09 5.32; Cu -0.05 -0.04 -6.45; Al -4.54 1.75 4.40; O 2.14 -3.29 5.32; O 5.23 -2.67 3.12; Cu -6.30 2.16 -0.17; Cu 6.36 -2.20 -0.24; Cu -5.08 1.43 -4.37; Cu 1.22 2.15 -6.45; Cu 2.49 -0.04 -6.45; Cu -1.30 2.16 -6.45; Cu 1.22 -2.23 -6.45; Cu -2.57 -0.04 -6.44; Cu -1.30 -2.23 -6.45; O 4.21 -1.51 5.32; Al 5.59 -1.18 4.07; Al -2.00 1.02 6.68; Al 1.16 -2.26 6.68; Al -3.90 -0.80 6.23; Al 2.43 2.12 6.68; Al -0.73 -4.09 6.24; O 0.13 -1.07 7.54; O -0.44 1.33 7.54; Cu 3.75 -2.22 -6.45; O 1.92 0.62 7.53; Cu -3.84 2.16 -6.45; Al 3.69 -2.99 6.24; O -2.50 -0.48 7.53; O -6.04 1.28 5.32; Cu 5.02 -0.04 -6.44; Cu -5.09 -0.03 -6.44; O 2.72 -1.96 7.54; O -1.70 -3.05 7.53; O 1.39 3.31 7.54; O -3.04 2.22 7.53; O 0.65 -3.76 7.54; Cu 1.20 0.69 -8.50; Cu -0.05 -1.51 -8.52; Cu -1.33 0.68 -8.52; O 6.57 -2.19 5.31; Al 5.59 -1.17 6.68; O 4.55 0.02 7.53; Al -1.36 -1.53 8.57; Al 0.54 0.30 8.81; O -4.87 0.24 7.53; Cu -0.06 2.87 -8.52; Cu 2.47 -1.51 -8.52; Cu -2.58 -1.51 -8.50; Al -0.10 2.85 8.58; Al 3.07 -0.44 8.57; Cu 6.28 -2.23 -6.45; Cu 3.73 0.68 -8.49; Cu -6.36 2.15 -6.46; Cu 2.48 2.87 -8.52; Cu -2.57 2.87 -8.50; Cu -3.85 0.69 -8.50; Cu 1.21 -3.69 -8.52; Cu -1.33 -3.71 -8.49; O 5.08 -2.67 7.54; Al -3.89 -0.80 8.80; Al -0.74 -4.08 8.81; O -0.89 -0.16 9.76; Al -4.52 1.75 8.57; O 1.66 -0.72 9.74; O 0.88 1.78 9.74; Cu 5.00 -1.50 -8.52; Al 3.70 -3.00 8.81; O -0.40 -2.60 9.74; O -1.51 2.55 9.74; O -2.78 -1.82 9.72; O -3.56 0.67 9.72; O 3.52 0.94 9.72; Al -2.00 1.01 10.29; O 2.26 -3.45 9.74; Al 1.17 -2.26 10.29; Cu 1.17 -0.74 -10.55; O 4.02 -1.53 9.76; Cu -0.09 1.40 -10.57; Cu -1.32 -0.81 -10.59; Al 2.45 2.12 10.29; Cu 2.45 1.38 -10.54; Cu -2.62 1.42 -10.55; Cu -0.11 -3.01 -10.54; Cu -3.87 -0.79 -10.50; Cu 1.21 3.58 -10.58; Cu 3.69 -0.79 -10.58; Cu 2.50 -2.98 -10.55; Cu -1.34 3.61 -10.57; Cu -2.58 -2.97 -10.55; O -5.94 1.48 9.76; Al 5.59 -1.15 10.29; Cu -5.12 1.43 -10.59; O 6.67 -2.34 9.74; Cu -0.15 -0.08 12.35; Cu 2.39 -0.08 12.35; Cu -1.33 -2.29 12.35; Cu 1.17 -2.26 -12.39; Cu 1.16 2.10 12.50; Cu -1.37 2.14 12.50; Cu -2.65 -0.03 -12.51; Cu 3.71 -2.20 12.35; Cu -3.88 2.16 12.35; Cu 5.01 -0.06 -12.51; Cu -5.17 -0.11 -12.51; Cu -6.38 2.08 12.35; Cu 6.25 -2.26 12.50"}, "run_times": ["relaxations with the learned potential PET-MAD, which propose the guest's sites, 3 runs (108 to 175 atoms): 204 to 467 s each on 16 vCPUs (AMD EPYC).", "r²SCAN relaxation in our DFT code, 5 runs (108 to 175 atoms): 102 to 478 s each on 8 vCPUs (AMD EPYC).", "r²SCAN single point, with a search for lower electronic states, in our DFT code, 2 runs (108 to 175 atoms): 44 to 92 s each on one H200.", "r²SCAN single point, with a search for lower electronic states, in our DFT code, 9 runs (108 to 175 atoms): 743 to 1,558 s each on 16 vCPUs (AMD EPYC, AMD EPYC 9755, Intel Xeon, Intel Xeon 6975P-C).", "PBEsol stresses of the perfect crystal, for its lattice, in our DFT code (1 atoms): 4 s on 16 vCPUs (AMD EPYC).", "PBEsol single point, with a search for lower electronic states, in our DFT code (108 atoms): 369 s on 16 vCPUs (Intel Xeon 6975P-C).", "PBEsol single point, with a search for lower electronic states, in our DFT code, 3 runs (108 to 175 atoms): 24 to 65 s each on one H200.", "RPBE stresses of the perfect crystal, for its lattice, in our DFT code (1 atoms): 5 s on 16 vCPUs (AMD EPYC).", "RPBE single point, with a search for lower electronic states, in our DFT code (108 atoms): 453 s on 16 vCPUs (AMD EPYC 9755).", "RPBE single point, with a search for lower electronic states, in our DFT code, 2 runs (108 to 175 atoms): 30 to 33 s each on one H200.", "r²SCAN relaxation in our DFT code, 7 runs (175 atoms): 154 to 408 s each on 16 vCPUs (AMD EPYC, AMD EPYC 9755, Intel Xeon, Intel Xeon 6975P-C).", "r²SCAN relaxation in our DFT code, 10 runs (175 to 176 atoms): 13 to 26 s each on one H100.", "PBEsol single point, with a search for lower electronic states, in our DFT code, 4 runs (175 atoms): 32 to 66 s each on one H100.", "RPBE single point, with a search for lower electronic states, in our DFT code, 5 runs (175 atoms): 34 to 69 s each on one H100.", "r²SCAN relaxation in our DFT code (175 atoms): 19 s on one H200.", "r²SCAN single point, with a search for lower electronic states, in our DFT code, 4 runs (175 atoms): 90 to 100 s each on one H100."]}